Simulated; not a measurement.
{"formula": "Ta4Rh5Ga", "space_group": "Pmmm", "property": "relaxed structure and formation energy", "method": {"name": "r²SCAN", "program": "dft", "known_error": "On alloys and other crystals with few anions or none in our tests, it missed measured formation enthalpies by 0.05 eV per atom and volumes by 1.5% on average. Its competing phases and elements may have used any of our builds. Put on one zero, their energies agreed within 0.13 meV per atom in nine of ten, but about one magnetic run in fifty ended in another state."}, "notes": ["A learned potential took the relaxation's first steps, and DFT finished it. No distortion of lower symmetry was looked for, except any that an order of spins or orbitals brings, so the crystal may be unstable against one.", "The values with spin–orbit coupling rest on a further run, with no atom moved. All the others leave it out.", "The hull is built from a list of measured and predicted phases of these elements, in the same method. Most of those were relaxed by a learned potential and then loosely by DFT, which in a few left the potential's cell as it was.", "In our tests the cohesive energies of 22 transition metals missed by 0.4 eV per atom on average, and a compound carries its elements' errors in proportion.", "The states at the Fermi level are averaged over about 0.1 eV.", "A label such as Ta1 counts that element's sites, in the structure's order.", "The formation energy is relative to bcc Ta, fcc Rh and α-Ga.", "Our list of phases has no other structure of this formula, so none was compared."], "values": {"formation_energy_eV_per_atom": -0.532, "energy_above_hull_meV_per_atom": 70, "cohesive_energy_eV_per_atom": 6.72, "band_gap_eV": 0.0, "states_at_fermi_level_per_eV_per_atom": 0.68, "unenhanced_sommerfeld_coefficient_mJ_per_K2_per_mol_of_atoms": 1.61, "density_g_per_cm3": 14.19, "volume_Å3_per_atom": 15.31, "magnetic_order": "none", "formation_energy_with_spin_orbit_eV_per_atom": -0.534, "band_gap_with_spin_orbit_eV": 0.0, "states_at_fermi_level_with_spin_orbit_per_eV_per_atom": 0.69, "dimensions_of_bonding": 3, "is_polar": false, "nearest_neighbours_Å": {"Rh–Ga": 2.72, "Ta–Rh": 2.75}, "neighbours": {"Ta1": "8 Rh (4 at 2.75 and 4 at 2.77 Å) and 4 Ta (2 at 2.85, 1 at 2.86 and 1 at 2.93 Å) [cuboctahedron]", "Ta2": "8 Rh (4 at 2.76 and 4 at 2.77 Å), 1 Ga at 2.82 Å and 3 Ta (2 at 2.85 and 1 at 2.93 Å) [cuboctahedron]", "Rh1": "8 Ta at 2.75 Å and 4 Rh (2 at 2.85 and 2 at 2.90 Å) [cuboctahedron]", "Rh2": "8 Ta at 2.77 Å and 4 Rh (2 at 2.85, 1 at 2.90 and 1 at 2.91 Å) [cuboctahedron]", "Rh3": "4 Ga at 2.72 Å, 4 Rh (1 at 2.74, 2 at 2.85 and 1 at 2.91 Å) and 4 Ta at 2.76 Å [cuboctahedron]", "Ga": "8 Rh at 2.72 Å, 2 Ta at 2.82 Å and 2 Ga at 2.85 Å [cuboctahedron]"}, "lowest_mixture_of_other_formulas": [{"formula": "Rh2TaGa", "space_group": "I4/mmm", "share_of_atoms": 0.4, "formation_energy_eV_per_atom": -0.717, "structure_is_from": "OQMD"}, {"formula": "TaRh2", "space_group": "I4_1/amd", "share_of_atoms": 0.36, "formation_energy_eV_per_atom": -0.633, "structure_is_from": "our own calculations"}, {"formula": "Ta3Rh", "space_group": "Pm-3n", "share_of_atoms": 0.24, "formation_energy_eV_per_atom": -0.364, "structure_is_by_analogy": true}], "energy_above_that_mixture_meV_per_atom": 70}, "structure": {"cell": {"a": 2.852, "b": 3.739, "c": 14.358}, "sites": [["Ta", "2q", 0, 0, 0.0996], ["Ta", "2q", 0, 0, 0.3036], ["Rh", "1f", 0.5, 0.5, 0], ["Rh", "2t", 0.5, 0.5, 0.202], ["Rh", "2t", 0.5, 0.5, 0.4045], ["Ga", "1c", 0, 0, 0.5]], "relaxed_in": "r²SCAN", "before_relaxation": {"source": "a calculated one from the Alexandria database", "space_group": "Pmmm", "cell": {"a": 2.875, "b": 3.784, "c": 14.402}, "sites": [["Ta", "2q", 0, 0, 0.0994], ["Ta", "2q", 0, 0, 0.3021], ["Rh", "1f", 0.5, 0.5, 0], ["Rh", "2t", 0.5, 0.5, 0.2017], ["Rh", "2t", 0.5, 0.5, 0.404], ["Ga", "1c", 0, 0, 0.5]]}}, "notes_on_the_results": {"notes": ["No lower state came from starting with parallel or opposed spins."]}, "run_times": {"relaxation_and_ground_state": ["The learned potential PET-MAD, first guess at the structure, which DFT may not use (10 atoms): 16 s on 4 vCPUs (AMD EPYC).", "r²SCAN single point, 10 runs (10 atoms): from 10 s (216 k-points, light settings) to 45 s (200 k-points, spin-polarised, light settings) on 4 vCPUs, summing to 3.6 min.", "r²SCAN single point, 3 runs (20 atoms, spin-polarised, light settings): from 13 s (108 k-points) to 16 s (100 k-points) on 16 vCPUs (AMD EPYC), summing to 43 s.", "r²SCAN relaxation, 2 runs (10 atoms): 9 s (252 k-points, 5 steps) and 14 s (594 k-points, 4 steps) on 16 vCPUs (AMD EPYC).", "r²SCAN single point with band energies (10 atoms, 280 k-points, bands at 282 k-points): 17 s on 16 vCPUs (AMD EPYC).", "r²SCAN single point with density of states (10 atoms, 126 k-points, 1,008-point k-mesh for the density of states): 10 s on 16 vCPUs (AMD EPYC).", "r²SCAN+SOC single point with density of states (10 atoms, 126 k-points, 1,008-point k-mesh for the density of states): 37 s on 16 vCPUs (AMD EPYC).", "Together these used 50 vCPU-minutes."]}}